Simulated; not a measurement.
{"formula": "DyNiIn2", "space_group": "Cmcm", "property": "electric field gradients and quadrupole couplings", "method": {"name": "r²SCAN", "program": "our DFT code", "known_error": "In our tests on 74 crystals, 83 quadrupole couplings of various elements lay typically 10% from the measured ones, and within 25% four times in five, though small ones can be far off."}, "notes": ["The gradients are for atoms at rest. Vzz is the tensor's principal value of largest size. A coupling is the size of eQVzz/h, for the isotope's tabulated quadrupole moment Q (Stone, IAEA, INDC(NDS)-0833, 2021).", "Spin–orbit coupling is left out, which can move the gradients at and beside In. In our tests it moved some heavy elements' by next to nothing, and Bi's in Bi₂Se₃ by over half.", "The gradient at Ni is less sure than the known error says. In our repeats of gradients over 0.3 × 10²¹ V/m² that passed our other checks, our DFT code's and VASP's sizes differed by over a quarter at 17 of 48 sites of Ni and 12 of 44 of Ir, against 4% of all others.", "In our tests on five metals of lanthanides with 4f in the core, each relaxed in both codes, our DFT code's and VASP's gradients at atoms other than the lanthanide and Pt differed by up to a quarter, and small ones and their asymmetries by more.", "Any hyperfine field from the 4f moments of Dy is left out.", "The remaining notes are on the crystal's structure and ground state.", "Dy is calculated as trivalent, with its 4f electrons held in the core, so their moment and levels are left out. Its PAW file is pslibrary's, regenerated with an added f projector that was set by agreement with VASP."], "caution": "Some of these results are doubtful; see the notes after them.", "values": {"sites": {"Dy": {"Vzz_1e21_V_per_m2": null}, "Ni": {"Vzz_1e21_V_per_m2": 2.84, "asymmetry": 0.59, "isotope": "61Ni", "quadrupole_coupling_size_MHz": 11.1, "highest_NQR_line_MHz": 5.88}, "In": {"Vzz_1e21_V_per_m2": 9.11, "asymmetry": 0.04, "Vzz_axis": "along b", "isotope": "115In", "quadrupole_coupling_size_MHz": 170, "highest_NQR_line_MHz": 28.3}}}, "structure": {"cell": {"a": 4.305, "b": 10.418, "c": 7.29}, "sites": [["Dy", "4c", 0, 0.0678, 0.25], ["Ni", "4c", 0, 0.788, 0.25], ["In", "8f", 0, 0.3558, 0.0492]], "relaxed_in": "r²SCAN", "starting_structure": "a calculated one from the Materials Project"}, "ground_state": {"method": "r²SCAN", "program": "our DFT code", "energy_above_hull_meV_per_atom": 0, "magnetic_order_without_4f_moments": "none"}, "notes_on_the_results": {"notes": ["In 10²¹ V/m², Vzz comes out as −9.87 (asymmetry 0.99) at Dy. That isn't given as a value, since the 4f electrons are frozen as a round shell, which leaves out their own gradient.", "By Löwdin's projections, In's p orbital along the axis of Vzz holds 0.73 electrons, and the two across it 0.84 each on average. These counts move charge from anions to cations, so they compare only between sites with like neighbours, and to about 0.03 electron. In our tests an imbalance of under 0.2 electron followed the gradient poorly.", "At Ni, a coarser mesh of k-points may change the gradient by up to a quarter, or by 0.04 × 10²¹ V/m² where it is small.", "Where the asymmetry is near 1, Vzz's sign and axis say little."]}, "run_times": {"this_property": ["Our DFT code, r²SCAN single point with electric field gradients, 2 runs (8 atoms): 17 s (1,344 k-points) and 24 s (2,520 k-points) on 16 vCPUs (AMD EPYC).", "Our DFT code, r²SCAN single point (8 atoms, 540 k-points): 29 s on 4 vCPUs (AMD EPYC).", "Together these used 13 vCPU-minutes."]}}